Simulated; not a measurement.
{"formula": "Hf3Co2Rh", "space_group": "Cmmm", "property": "optical response and colour of a metal", "method": {"name": "r²SCAN", "program": "dft", "known_error": "In our tests on 21 metals, its reflectance near 633 nm missed the measured one by 4 percentage points in the median, but by 19 to 28 in copper, TiN and AuAl₂, and in an earlier test by 38 in VN."}, "notes": ["The spectrum is that of independent particles, without local fields or spin–orbit coupling. The free electrons' damping isn't calculated, but taken as 0.1 eV. The transitions between bands are smeared by 0.1 eV, and their lifetimes, which would smooth peaks and dips, are left out.", "A reflectance is a flat surface's at normal incidence, and the colour is that of its mirror reflection in daylight. They and ε are means over polarisations. The film is free-standing and has that mean ε, and the sunlight is AM1.5G. The sphere is far smaller than the wavelength, and a value for a range is a mean over photon energy.", "These are the figures of the magnetic order that is given, and can change much with that order. The plasma energy and colour can be far off if the moments are false.", "The lowest plasmon is taken as the first energy at which ε₁ rises through zero with an ε₂ under 2, or under 5 if that zero is sharp. The strongest peak of energy loss can lie far higher. Over 8 eV ε₁ often grazes zero, so the plasmon can be many eV wide, and another zero could have counted. Its energy hasn't been tested against measurement.", "The remaining notes are on the crystal's structure and ground state.", "r²SCAN puts the magnetic metals Cr, Fe and Co too low in energy beside many of their compounds, so one that has been made can seem unstable, most of all where that element is among its competing phases.", "r²SCAN can give a metal moments that are too large, or that the real one lacks, and can choose the wrong order."], "values": {"unscreened_plasma_energy_of_free_electrons_eV": 4.34, "least_unscreened_plasma_energy_over_polarisations_eV": 3.56, "polarisation_of_plasmon_and_onset": "along c", "lowest_plasmon_eV": 16.17, "interband_onset_eV": null, "reflectance_percent": {"450 nm": 45, "550 nm": 44, "633 nm": 44, "650 nm": 44}, "permittivity_at_633_nm": {"ε1": 6.5, "ε2": 15}, "interband_ε2": {"0.5 eV": 41, "0.75 eV": 40, "1 eV": 26, "1.25 eV": 17, "1.5 eV": 13, "2 eV": 15, "3 eV": 15, "5 eV": 12}, "colour_CIELAB": {"L*": 72, "a*": 1, "b*": -1, "C*": 1}, "sunlight_absorbed_by_an_opaque_piece_percent": 48, "daylight_through_a_10_nm_film_percent": 29, "width_of_hyperbolic_range_eV": 0.0, "absorption_of_a_small_sphere_in_water_um2_per_um3": {"400 to 700 nm": 12, "700 to 1350 nm": 7.7}, "mean_interband_ε2_from_800_to_2500_nm": 27}, "structure": {"cell": {"a": 4.513, "b": 13.558, "c": 3.223}, "sites": [["Hf", "2a", 0, 0, 0], ["Hf", "4i", 0, 0.3298, 0], ["Co", "4j", 0, 0.1657, 0.5], ["Rh", "2c", 0.5, 0, 0.5]], "relaxed_in": "r²SCAN", "starting_structure": "a calculated one from the Alexandria database"}, "ground_state": {"method": "r²SCAN", "program": "dft", "energy_above_hull_meV_per_atom": 18, "magnetic_order": "ferromagnetic"}, "notes_on_the_results": {"notes": ["The free electrons' plasma energy is 4.34 eV (4.2 along a, 3.6 along b and 5.2 along c). The plasmon is given for light polarised along c, where the crystal conducts best. That polarisation's ε₁ first rises through zero at 1.58 eV, but with an ε₂ of 9.8 that is too damped to count as a plasmon. The lowest zero that is sharp, or has little loss, is the plasmon at 16.17 eV.", "For light polarised along c, the ε₂ of the transitions between bands is already over 1 at 0.3 eV, the lowest energy that is looked at, so no onset is given. A clear window, in which it stays under 1 just above the plasmon, is looked for only where the plasmon lies under 5 eV.", "At 633 nm, depending on the polarisation, it reflects 47% along a, 46% along b and 40% along c, a contrast of 7 points.", "Between 0.5 and 5 eV, a small sphere of it in water absorbs with its most prominent peak at 1.50 eV, where its cross-section for each volume is 11 μm² per μm³ and ε is −2.6 + 9.8i for the polarisation that absorbs most. By 5 eV that cross-section has risen further, to 42. The sphere's plasmon needs ε₁ near −3.5 and a small ε₂.", "From 1.34 eV to 1.57 eV, ε₁ is negative for one polarisation and positive for another, and that is the widest of several such stretches. But to count as hyperbolic it has to be larger in size than ε₂ in both, and no such range is 0.05 eV wide. Within that stretch it comes nearest at 1.50 eV, where ε is 4.0 + 15i along a, 2.8 + 16i along b and −2.6 + 9.8i along c."]}, "run_times": {"this_property": ["r²SCAN single point with independent-particle optics (6 atoms, 864 k-points, 432-point k-mesh for the optics, 129 bands, k·p interpolation between the k-points, spin-polarised): 3.0 min on 4 vCPUs (Intel Xeon)."]}}